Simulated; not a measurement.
{"formula": "W2MoSe6", "space_group": "P-6m2", "property": "point defect", "of": {"defect": "Re on W's site"}, "method": {"name": "DD-RSH-CAM supercell at one k-point, with the atoms held where r²SCAN+rVV10 left them after a search in PBEsol, and corrected for its size", "program": "VASP 6.6.1, with our DFT code for the band gap and the permittivities, and pydefect 0.10.1 for the correction", "known_error": "Seventeen donors' levels were 0.19 eV from measured ones on average, but the six deeper than 0.1 eV were 0.4 off and the worst 1.7."}, "notes": ["Charges from +3 to −1 were calculated, in a supercell of 81 atoms whose images lie 9.9 Å apart. There, at one mean-value k-point, away from Γ, VASP relaxed 18 defect structures with PBEsol, and then, with r²SCAN+rVV10, the best at each charge that the defect held. A relaxation stops, often at its first step in the second functional, once it is predicted to gain under 4 meV more in the first or 8 meV in the second, and that gain is counted. One that runs out of steps may have up to 50 meV left. The size correction (after Kumagai and Oba) uses a static permittivity of 5.6 to 14.7 by axis.", "Spin–orbit coupling is left out, though it is strong in the 5d shell of Re, so any level or spin that involves that shell is less sure.", "The remaining notes are on the crystal's structure and ground state.", "The gap in r²SCAN+rVV10 is typically 20 to 30% too narrow, by our tests."], "caution": "Some of these results are doubtful; see the notes after them.", "values": {"stable_charges": null, "transition_levels": null}, "structure": {"cell": {"a": 3.301, "c": 20.302}, "sites": [["W", "2g", 0, 0, 0.3232], ["Mo", "1c", "1/3", "2/3", 0], ["Se", "2g", 0, 0, 0.0817], ["Se", "2h", "1/3", "2/3", 0.2412], ["Se", "2h", "1/3", "2/3", 0.4052]], "relaxed_in": "r²SCAN+rVV10", "starting_structure": "a calculated one from the Alexandria database"}, "ground_state": {"method": "r²SCAN+rVV10", "program": "our DFT code", "energy_above_hull_meV_per_atom": 11, "magnetic_order": "none"}, "notes_on_the_results": {"notes": ["VASP then ran DD-RSH-CAM on four of the defect's structures and on the perfect cell, with the atoms held. Those are the states that were stable in r²SCAN or might become so, with any other spin that lay lowest in PBEsol but that neither of the two could hold, and the hybrid hasn't tested any other charge. The valence-band top is the perfect cell's highest level, moved by r²SCAN's step from its k-point to the true top, and the gap of 1.5 eV is DD-RSH-CAM's by our DFT code. These values leave out spin–orbit coupling, which narrows the ground state's gap by 0.08 eV. DD-RSH-CAM's share of exact exchange falls from 100% at short range to 9% at long range, which is the inverse of the crystal's electronic permittivity, and is half way between at 0.4 Å. Where a band edge is made of d levels whose shell isn't full, DD-RSH-CAM's gap can be far too wide: by 1 to 3 eV in the monoxides from MnO to NiO (Liu et al., 2020, J. Phys.: Condens. Matter 32, 015502). In our tests it is 0.7 eV too wide in TiO₂, whose shell is empty, and in LiCoO₂, whose cobalt has no moment, it is 6.5 eV where HSE06 gives 4.2.", "Its levels in DD-RSH-CAM aren't settled, since not every run finished soundly.", "Counting from the valence-band top, the study from r²SCAN+rVV10's energies, in HSE06's gap of 1.5 eV, has (+1/0) at 1.05 eV; (0/−1) unsettled at 1.44 eV. That puts (+1/0) 0.48 eV below HSE06's conduction-band bottom. That study's energy at a charge of 0 isn't plain r²SCAN's, whose self-interaction tends to spread a carrier. The trapped electron's energy is taken from its orbital, as calculated in the same structure without that carrier. Not all of that study's levels are settled.", "These further numbers aren't settled. By DD-RSH-CAM's own states, at +1 and 0, (+1/0) lies 0.46 eV below the conduction-band bottom.", "The remaining notes are on the crystal's structure and ground state.", "The crystal lies 11 meV per atom above another structure of this formula, one from our own calculations in space group Cmcm."]}, "run_times": {"this_property": ["Our DFT code, r²SCAN DFPT permittivity and Born charges with their ground state (9 atoms, 200 k-points, further k-points of its own for the field's response): 32 s on 16 vCPUs (AMD EPYC).", "Our DFT code, RPA@r²SCAN dielectric matrix at one q-point with its ground state (9 atoms, 9 k-points, 799 empty bands, 150 eV screening cutoff): 41 s on 16 vCPUs (Intel Xeon).", "Our DFT code, DD-RSH-CAM single point (9 atoms, 128 k-points): 56 s on 16 vCPUs (Intel Xeon).", "Our DFT code, DD-RSH-CAM's screened stand-in single point with band energies (9 atoms, 128 k-points, bands at 3 k-points): 97 s on 16 vCPUs (Intel Xeon).", "Our DFT code, r²SCAN single point, 2 runs (9 atoms): 13 s (98 k-points) and 17 s (242 k-points) on 4 vCPUs (AMD EPYC).", "Our DFT code, r²SCAN single point with band energies, 2 runs (9 atoms, 98 k-points): 18 s (bands at 23 k-points) and 23 s (bands at 47 k-points) on 4 vCPUs (AMD EPYC).", "Our DFT code, HSE06 single point with band energies (9 atoms, 128 k-points, bands at 3 k-points): 95 s on 16 vCPUs (Intel Xeon).", "Our DFT code, r²SCAN single point with band energies (9 atoms, 162 k-points, bands at 4 k-points): 18 s on 4 vCPUs (Intel Xeon).", "Our DFT code, r²SCAN DFPT Γ-point phonons, permittivity and Born charges with their ground state (9 atoms, 200 k-points, further k-points of its own for the field's response): 99 s on 16 vCPUs (Intel Xeon).", "pydefect, finite-size charge corrections, 24 runs: 2 to 6 s each on 4 vCPUs, summing to 64 s.", "Its runs, timed or not, include those on the perfect crystal, and the semilocal search for the defect's structures."]}}